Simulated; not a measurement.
{"formula": "LaMnSi2", "space_group": "P2_1/m", "property": "electric field gradients and quadrupole couplings", "method": {"name": "r²SCAN", "program": "dft", "known_error": "In our tests on 74 crystals, none a known magnet or with a U, 83 quadrupole couplings lay typically 10% from the measured ones, but small ones can be far off, and in four salts with nearly degenerate d orbitals Fe's Mössbauer splittings were mostly 1.6 to 3 times too large."}, "notes": ["The gradients are for atoms at rest. Vzz is the tensor's principal value of largest size. A coupling is the size of eQVzz/h, for the isotope's tabulated quadrupole moment Q (Stone, IAEA, INDC(NDS)-0833, 2021). A site's number counts its element's sites in the structure's order.", "The gradients are those of the magnetic state, whose order, uneven filling of the orbitals or slight distortion can give a site a gradient or an asymmetry that the structure's symmetry forbids. Where it makes a site's atoms differ, the largest is given. An NQR line leaves out the hyperfine field of that order, which would split it.", "The remaining notes are on the crystal's structure and ground state.", "r²SCAN can give a metal moments that are too large, or that the real one lacks, and can choose the wrong order."], "caution": "Some of these results are doubtful; see the notes after them.", "values": {"sites": {"La": {"Vzz_1e21_V_per_m2": 4.01, "asymmetry": 0.92, "isotope": "139La", "quadrupole_coupling_size_MHz": 20.0, "highest_NQR_line_MHz": 3.88}, "Mn": {"Vzz_1e21_V_per_m2": -4.01, "asymmetry": 0.37, "Vzz_axis": "along a", "isotope": "55Mn", "quadrupole_coupling_size_MHz": 32.0, "highest_NQR_line_MHz": 9.36}, "Si1": {"Vzz_1e21_V_per_m2": -2.54, "asymmetry": 0.99}, "Si2": {"Vzz_1e21_V_per_m2": 2.36, "asymmetry": 0.38}}}, "structure": {"cell": {"a": 4.648, "b": 3.965, "c": 8.611, "beta": 99.98}, "sites": [["La", "2e", 0.0644, 0.25, 0.1954], ["Mn", "2e", 0.393, 0.25, 0.6106], ["Si", "2e", 0.4701, 0.25, 0.9151], ["Si", "2e", 0.8584, 0.25, 0.5269]], "relaxed_in": "r²SCAN", "starting_structure": "a calculated one from the Alexandria database"}, "ground_state": {"method": "r²SCAN", "program": "dft", "energy_above_hull_meV_per_atom": 22, "magnetic_order": "antiferromagnetic"}, "notes_on_the_results": {"notes": ["By Löwdin's projections, Mn's d orbitals hold 5.75 electrons, and dxy + dx²−y² − (dxz + dyz)/2 − dz² is −0.10, with z along the axis of Vzz. These counts move charge from anions to cations, so they compare only between sites with like neighbours, and to about 0.03 electron. A positive imbalance makes Vzz more positive, but uneven p orbitals, which aren't counted, often outweigh it.", "At La, Si1 and Si2, a coarser mesh of k-points may change the gradient by up to a quarter, or by 0.04 × 10²¹ V/m² where it is small.", "Where the asymmetry is near 1, Vzz's sign and axis say little.", "The remaining notes are on the crystal's structure and ground state.", "Another structure of this formula, a measured one (COD 1518117) in space group Cmcm, lies 21 meV per atom below the crystal."]}, "run_times": {"this_property": ["r²SCAN single point with electric field gradients, 2 runs (16 atoms, spin-polarised): 31 s (300 k-points) and 51 s (576 k-points) on 16 vCPUs (AMD EPYC).", "r²SCAN single point (16 atoms, 300 k-points, spin-polarised): 33 s on 16 vCPUs (AMD EPYC).", "Together these used 31 vCPU-minutes."]}}